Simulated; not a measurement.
{"material": "Hf0.5Zr0.5O2 with Sr on 3.12% of the cation sites and compensating vacancies on 1.56% of the O sites, as a (001) film at 0% biaxial strain", "series": ["Fluorite oxides with 1 Sr on cation sites and 1 anion vacancy, in a cell of 32 formula units, as a (001) film at 0% strain: the host changes", "Hf0.5Zr0.5O2 with 1 X on cation sites and 1 anion vacancy, in a cell of 32 formula units, as a (001) film at 0% strain: the element X changes", "Hf0.5Zr0.5O2 with n Sr on cation sites and n anion vacancies, in a cell of 32 formula units, as a (001) film at 0% strain: the number n changes", "Hf0.5Zr0.5O2 with 1 Sr on cation sites and 1 anion vacancy, in a cell of 32 formula units, as a (001) film: the strain changes"], "method": "Plane-wave PAW DFT in our DFT code, with static nuclei, in a neutral periodic cell of 32 formula units, Zr16Hf15SrO63. Structures were searched with the learned potential PET-MAD, which also proposed the steps, and relaxed on r²SCAN+rVV10's forces at the k-point (¼, ¼, ¼). Values in r²SCAN, PBEsol and LDA are each relaxed again in that functional, on its own lattice, and HSE06's are single points on the r²SCAN+rVV10 structures. Energies, gaps and charges are taken on four k-points that include Γ, after a search for lower electronic states, which also tries spin in the main method, and in the others if the gap is narrow. A gap is between the last filled and the first empty level there, a defect's included. The smooth cutoff is centred at 570 eV, or 510 eV in HSE06. The film is a bulk cell with no surfaces, whose plane is held at this strain from the same composition's stress-free polar phase (positive is tensile). It can stretch and shear out of that plane. The polar phase's long axis is a, its polar and spacer layers alternate along b, and its polar axis is c. Space groups are those of the pure oxides. Each phase was tested for a plateau by relaxing its atoms further, towards 0.001 eV/Å, and then its cell if they moved, and any fall of over 0.5 meV per formula unit was kept. The cations are in one fixed quasi-random arrangement. Coordinations are Hoppe's effective ones, with their weighted bond lengths. PET-MAD tried each compensating vacancy or guest anion on each site in turn, separately in each stress-free phase. The search for the tetragonal phase leans against forms in which Hf and Zr lose their eighth bond, and of two searches for a sevenfold phase, one that keeps it whole is preferred to one that half collapses. Each rival phase is clamped to the same plane, in the lowest of the orientations that fit it best. The polar phase has the film's named orientation, and is listed again in its own lowest one, which is the fair match for its rivals. Lattices are in the first one's axes. The orientations that are tried follow the pure phase's shape and symmetry, so with dopants or vacancies an untried one can lie lower. The other methods keep the main one's orientations, which needn't be their lowest, as the functionals differ in how far they favour a denser one. A phase that wasn't found may last in an orientation that fits less well. Two cells' levels are lined up by the mean electrostatic potential at their O atoms. There is no vibrational, surface or interface energy.", "known_errors": ["The checks against measurements give mean differences, for r²SCAN+rVV10 unless another method is named. Our marks were set beforehand. A value's is in brackets, and changes between compositions or stresses have to be within 50% of their size, with 80% going the right way.", "The polar phase's lattice constants, against measured ones of HfO2 with Ce, Y or Zr and of ZrO2: 0.6% off on 16 values (mark 1%). This met our marks.", "The HSE06 gap, against a film of Hf0.5Zr0.5O2: 6% too high on 1 value (mark 10%). This met our marks.", "The tetragonal phase's energy over the monoclinic's at 0 K, against the heats of that change in hot HfO2 and ZrO2: 28% too high on 2 values (mark 30%); the change is 98% off. This missed our marks.", "Whether the dopants with which one lab found a high remanent polarisation (Y, La, Sr, Ba, Nd, Sm and Er) favour polar over monoclinic HfO2, at 6.25%, more than those with a low one (Al, Ga, In, Mg, Co and Ni): 42 of 42 pairs go the right way. This met our marks. The order within either group wasn't tested.", "Which way HfO2's phases move with more Y, Sr, Ba, Mg or Ce, against experiment: 5 of 6 go the right way. This met our marks. The wrong one is Mg's.", "Other dopants weren't checked, nor the effects of vacancies or strain.", "VASP's r²SCAN+rVV10 differs by 6% on 23 energies (of 36 meV per formula unit on average).", "In undoped crystals, on 33 energies (of 47 meV per formula unit on average), the differences from the RPA are 6% for r²SCAN+rVV10, 33% for r²SCAN, 13% for PBEsol, 35% for LDA and 50% for HSE06.", "A doped cell's stress-free phases are searched twice, the second time harder. So a lower form may remain.", "Another quasi-random arrangement of the dopants changed 84 energies between phases by 24% on average, and 28 meV per formula unit at most."], "doubts": ["Some of these results are doubtful; see the notes after them."], "energy_over_the_polar_phase_meV_per_formula_unit": {"monoclinic (P2₁/c)": {"r²SCAN+rVV10": -20.4, "r²SCAN": -34.1, "PBEsol": -36.3, "LDA": -24.9, "HSE06": -42.2, "methods_agree_on_the_sign": "yes"}, "antipolar orthorhombic (Pbca)": {"r²SCAN+rVV10": -15.0, "r²SCAN": -12.4, "PBEsol": -12.1, "LDA": -13.4, "HSE06": -11.0, "methods_agree_on_the_sign": "yes"}, "tetragonal (P4₂/nmc)": {"r²SCAN+rVV10": 40.2, "r²SCAN": 39.5, "PBEsol": 36.2, "LDA": 33.2, "HSE06": 35.6, "methods_agree_on_the_sign": "yes"}, "best-oriented polar": {"r²SCAN+rVV10": 0.0, "r²SCAN": 0.0, "PBEsol": 0.0, "LDA": 0.0, "HSE06": 0.0, "methods_agree_on_the_sign": "too close to tell"}}, "lowest_of_these": {"r²SCAN+rVV10": "monoclinic", "r²SCAN": "monoclinic", "PBEsol": "monoclinic", "LDA": "monoclinic", "HSE06": "monoclinic"}, "changes": {"from": "Hf0.5Zr0.5O2 with Sr on 3.12% of the cation sites and compensating vacancies on 1.56% of the O sites, stress-free", "the monoclinic (P2₁/c) phase's energy over that of the polar phase in the film's named orientation, in meV per formula unit": {"r²SCAN+rVV10": 4.8, "r²SCAN": 7.6, "PBEsol": 5.9, "LDA": 4.8, "HSE06": 10.2, "methods_agree_on_the_sign": "yes"}, "the antipolar orthorhombic (Pbca) phase's energy over that of the polar phase in the film's named orientation, in meV per formula unit": {"r²SCAN+rVV10": 1.1, "r²SCAN": 1.0, "PBEsol": 1.0, "LDA": 1.0, "HSE06": -0.1, "methods_agree_on_the_sign": "too close to tell"}, "the tetragonal (P4₂/nmc) phase's energy over that of the polar phase in the film's named orientation, in meV per formula unit": {"r²SCAN+rVV10": 3.6, "r²SCAN": 4.9, "PBEsol": 5.4, "LDA": 8.5, "HSE06": 0.5, "methods_agree_on_the_sign": "too close to tell", "note": "In the other case the tetragonal cell has lost many of its eighth bonds."}, "the polar phase's gap, in eV": {"r²SCAN+rVV10": 0.0, "r²SCAN": 0.0, "PBEsol": 0.0, "LDA": 0.0, "HSE06": 0.0, "methods_agree_on_the_sign": "too close to tell"}, "the polar phase's last filled and first empty levels, in eV": {"HSE06": [0.0, 0.0]}}, "phases": {"polar orthorhombic (Pca2₁)": {"search": "PET-MAD relaxed 17 starts, of which 17 kept this phase, and r²SCAN+rVV10 refined 1.", "r²SCAN+rVV10": {"a_b_c_A": [5.262, 5.046, 5.087], "angles_deg": [89.9, 90.1, 90.0], "volume_per_cation_site_A3": 33.77, "by_element": {"Sr": {"coordination": 6.3, "bond_A": 2.44, "bader_charge_e": 1.59}, "Hf": {"coordination": 6.7, "bond_A": 2.129, "bader_charge_e": 2.73}, "Zr": {"coordination": 6.6, "bond_A": 2.143, "bader_charge_e": 2.69}, "O": {"coordination": 3.4, "bond_A": 2.137, "bader_charge_e": -1.36}}, "mean_anion_shifts_from_fluorite_A": {"tetragonal_along_a": 0.347, "polar_along_c": 0.281, "antipolar_along_c": 0.277}, "mean_stress_in_the_plane_GPa": 0.0, "rms_shift_from_the_pure_phase_A": 0.1}, "r²SCAN": {"a_b_c_A": [5.278, 5.057, 5.102], "angles_deg": [89.9, 90.1, 90.0]}, "PBEsol": {"a_b_c_A": [5.253, 5.04, 5.08], "angles_deg": [89.9, 90.1, 90.0]}, "LDA": {"a_b_c_A": [5.207, 5.003, 5.038], "angles_deg": [89.9, 90.1, 90.0]}, "gap_eV": {"r²SCAN+rVV10": 4.05, "r²SCAN": 4.09, "PBEsol": 3.59, "LDA": 3.56, "HSE06": 5.16}, "lowest_sites_found": [{"what": "anion vacancy", "bonded_sites": ["Hf", "Sr", "Zr"], "nearest_dopant_A": 2.0}]}, "monoclinic (P2₁/c)": {"search": "PET-MAD relaxed 20 starts, of which 20 kept this phase, and r²SCAN+rVV10 refined 2.", "r²SCAN+rVV10": {"a_b_c_A": [5.262, 5.046, 5.277], "angles_deg": [98.5, 90.0, 90.0], "volume_per_cation_site_A3": 34.64, "by_element": {"Sr": {"coordination": 5.7, "bond_A": 2.398, "bader_charge_e": 1.59}, "Hf": {"coordination": 6.6, "bond_A": 2.123, "bader_charge_e": 2.72}, "Zr": {"coordination": 6.6, "bond_A": 2.137, "bader_charge_e": 2.68}, "O": {"coordination": 3.4, "bond_A": 2.133, "bader_charge_e": -1.35}}, "mean_stress_in_the_plane_GPa": -0.9}, "r²SCAN": {"a_b_c_A": [5.278, 5.057, 5.309], "angles_deg": [98.6, 90.0, 90.0]}, "PBEsol": {"a_b_c_A": [5.253, 5.04, 5.287], "angles_deg": [98.8, 90.0, 90.0]}, "LDA": {"a_b_c_A": [5.207, 5.003, 5.236], "angles_deg": [98.8, 90.0, 90.0]}, "gap_eV": {"r²SCAN+rVV10": 4.28, "r²SCAN": 4.32, "PBEsol": 3.77, "LDA": 3.73, "HSE06": 5.37}, "last_filled_and_first_empty_levels'_shifts_from_the_polar_phase_eV": {"HSE06": [-0.03, 0.17]}, "lowest_sites_found": [{"what": "anion vacancy", "bonded_sites": ["Hf", "Sr", "Zr"], "nearest_dopant_A": 2.1}]}, "antipolar orthorhombic (Pbca)": {"search": "PET-MAD relaxed 18 starts, of which 18 kept this phase, and r²SCAN+rVV10 refined 4.", "r²SCAN+rVV10": {"a_b_c_A": [5.262, 5.046, 5.083], "angles_deg": [89.8, 90.0, 90.0], "volume_per_cation_site_A3": 33.74, "by_element": {"Sr": {"coordination": 6.4, "bond_A": 2.464, "bader_charge_e": 1.6}, "Hf": {"coordination": 6.7, "bond_A": 2.13, "bader_charge_e": 2.73}, "Zr": {"coordination": 6.7, "bond_A": 2.148, "bader_charge_e": 2.69}, "O": {"coordination": 3.4, "bond_A": 2.14, "bader_charge_e": -1.36}}, "mean_stress_in_the_plane_GPa": 1.4}, "r²SCAN": {"a_b_c_A": [5.278, 5.057, 5.098], "angles_deg": [89.8, 90.1, 90.0]}, "PBEsol": {"a_b_c_A": [5.253, 5.04, 5.075], "angles_deg": [89.8, 90.0, 90.0]}, "LDA": {"a_b_c_A": [5.207, 5.003, 5.032], "angles_deg": [89.8, 89.9, 90.0]}, "gap_eV": {"r²SCAN+rVV10": 4.44, "r²SCAN": 4.42, "PBEsol": 3.89, "LDA": 3.87, "HSE06": 5.57}, "last_filled_and_first_empty_levels'_shifts_from_the_polar_phase_eV": {"HSE06": [-0.1, 0.31]}, "lowest_sites_found": [{"what": "anion vacancy", "bonded_sites": ["Hf", "Hf", "Sr"], "nearest_dopant_A": 2.0}]}, "tetragonal (P4₂/nmc)": {"search": "PET-MAD relaxed 17 starts, of which 17 kept this phase, and r²SCAN+rVV10 refined 1.", "r²SCAN+rVV10": {"a_b_c_A": [5.262, 5.046, 5.097], "angles_deg": [90.7, 89.2, 90.0], "volume_per_cation_site_A3": 33.83, "by_element": {"Sr": {"coordination": 7.4, "bond_A": 2.513, "bader_charge_e": 1.6}, "Hf": {"coordination": 6.5, "bond_A": 2.127, "bader_charge_e": 2.73}, "Zr": {"coordination": 6.5, "bond_A": 2.142, "bader_charge_e": 2.69}, "O": {"coordination": 3.3, "bond_A": 2.138, "bader_charge_e": -1.36}}, "mean_stress_in_the_plane_GPa": 0.0, "rms_shift_from_the_pure_phase_A": 0.31, "share_of_Hf_and_Zr_with_eight_bonds_of_those_that_vacancies_allow": 0.37}, "r²SCAN": {"a_b_c_A": [5.278, 5.057, 5.111], "angles_deg": [90.7, 89.0, 90.0]}, "PBEsol": {"a_b_c_A": [5.253, 5.04, 5.091], "angles_deg": [90.7, 89.0, 90.0]}, "LDA": {"a_b_c_A": [5.207, 5.003, 5.047], "angles_deg": [90.7, 89.1, 90.0]}, "gap_eV": {"r²SCAN+rVV10": 4.49, "r²SCAN": 4.5, "PBEsol": 3.97, "LDA": 3.97, "HSE06": 5.63}, "last_filled_and_first_empty_levels'_shifts_from_the_polar_phase_eV": {"HSE06": [0.0, 0.47]}, "lowest_sites_found": [{"what": "anion vacancy", "bonded_sites": ["Hf", "Hf", "Sr", "Zr"], "nearest_dopant_A": 2.1}]}, "best-oriented polar": {"search": "PET-MAD relaxed 18 starts, of which 18 kept this phase, and r²SCAN+rVV10 refined 2.", "r²SCAN+rVV10": {"a_b_c_A": [5.262, 5.046, 5.087], "angles_deg": [89.9, 90.1, 90.0], "volume_per_cation_site_A3": 33.77, "by_element": {"Sr": {"coordination": 6.3, "bond_A": 2.44, "bader_charge_e": 1.59}, "Hf": {"coordination": 6.7, "bond_A": 2.129, "bader_charge_e": 2.73}, "Zr": {"coordination": 6.6, "bond_A": 2.143, "bader_charge_e": 2.69}, "O": {"coordination": 3.4, "bond_A": 2.137, "bader_charge_e": -1.36}}, "mean_stress_in_the_plane_GPa": 0.0}, "r²SCAN": {"a_b_c_A": [5.278, 5.057, 5.102], "angles_deg": [89.9, 90.1, 90.0]}, "PBEsol": {"a_b_c_A": [5.253, 5.04, 5.08], "angles_deg": [89.9, 90.1, 90.0]}, "LDA": {"a_b_c_A": [5.207, 5.003, 5.038], "angles_deg": [89.9, 90.1, 90.0]}, "gap_eV": {"r²SCAN+rVV10": 4.05, "r²SCAN": 4.09, "PBEsol": 3.59, "LDA": 3.56, "HSE06": 5.16}, "last_filled_and_first_empty_levels'_shifts_from_the_polar_phase_eV": {"HSE06": [0.0, 0.0]}}, "non-polar orthorhombic (Pbcn)": {"not_found": "It wasn't found without stress, so it wasn't tried as a film."}}, "r²SCAN+rVV10_structure_of_the_polar_phase": {"cell_A": [[10.523, 0.0, 0.0], [0.0, 10.092, 0.0], [-0.022, 0.01, 10.174]], "fractional_positions": {"Sr": "0.0000 0.9883 0.9982", "Hf": "0.0185 0.0108 0.4989; 0.9854 0.2423 0.7500; 0.0187 0.5047 0.4975; 0.9852 0.7397 0.2571; 0.2670 0.2411 0.4995; 0.2710 0.7439 0.5009; 0.4825 0.2429 0.2498; 0.4844 0.2419 0.7499; 0.5117 0.5056 0.0015; 0.5172 0.5084 0.5022; 0.4834 0.7419 0.2522; 0.7364 0.0136 0.7462; 0.7652 0.2446 0.9998; 0.7690 0.2417 0.4993; 0.7479 0.7373 0.0122", "Zr": "0.9868 0.2410 0.2468; 0.0151 0.5150 0.0018; 0.9906 0.7342 0.7309; 0.2334 0.0101 0.2514; 0.2348 0.0115 0.7499; 0.2612 0.2393 0.9982; 0.2357 0.5100 0.2492; 0.2361 0.5068 0.7516; 0.2699 0.7439 0.9999; 0.5166 0.0119 0.0000; 0.5179 0.0120 0.4986; 0.4867 0.7430 0.7497; 0.7370 0.0145 0.2460; 0.7344 0.5057 0.2545; 0.7360 0.5077 0.7539; 0.7645 0.7444 0.5023", "O": "0.1357 0.1480 0.1295; 0.1185 0.1470 0.3771; 0.1328 0.1459 0.6217; 0.1241 0.1584 0.8678; 0.0660 0.4153 0.1798; 0.1839 0.4094 0.4302; 0.0674 0.4121 0.6782; 0.1846 0.4177 0.9346; 0.1326 0.6516 0.1256; 0.1186 0.6445 0.3769; 0.1370 0.6443 0.6215; 0.1120 0.6505 0.8731; 0.0732 0.9064 0.2115; 0.1892 0.9153 0.4458; 0.0622 0.9144 0.6893; 0.1964 0.9046 0.9225; 0.3855 0.1067 0.1240; 0.3689 0.1088 0.3753; 0.3857 0.1088 0.6243; 0.3695 0.1059 0.8741; 0.3176 0.3417 0.1815; 0.4341 0.3423 0.4309; 0.3175 0.3408 0.6793; 0.4325 0.3413 0.9270; 0.3851 0.6055 0.1269; 0.3681 0.6077 0.3761; 0.3861 0.6062 0.6249; 0.3665 0.6073 0.8757; 0.3230 0.8425 0.1803; 0.4362 0.8424 0.4287; 0.3200 0.8405 0.6793; 0.4456 0.8393 0.9317; 0.6305 0.1485 0.1235; 0.6194 0.1472 0.3729; 0.6348 0.1486 0.6237; 0.6150 0.1442 0.8739; 0.5658 0.4090 0.1799; 0.6827 0.4097 0.4324; 0.5682 0.4120 0.6833; 0.6830 0.4151 0.9331; 0.6284 0.6421 0.1321; 0.6150 0.6459 0.3800; 0.6369 0.6440 0.6301; 0.6129 0.6429 0.8809; 0.5766 0.9043 0.1747; 0.6865 0.9118 0.4275; 0.5706 0.9118 0.6791; 0.7067 0.9126 0.9281; 0.8726 0.1198 0.1295; 0.8706 0.1047 0.3762; 0.8852 0.1072 0.6226; 0.8573 0.1245 0.8653; 0.8189 0.3486 0.1756; 0.9321 0.3421 0.4270; 0.8167 0.3436 0.6748; 0.9280 0.3569 0.9204; 0.8789 0.6101 0.1255; 0.8665 0.6076 0.3770; 0.8852 0.6008 0.6238; 0.8678 0.6466 0.8786; 0.8309 0.8498 0.1642; 0.9364 0.8369 0.4385; 0.8213 0.8431 0.6827"}}, "notes_on_the_results": {"doubts": ["The cell that is listed as tetragonal is so only on average. It has distorted with the cell's own period, and only 37% of the Hf and Zr that could have eight bonds keep them. An undistorted tetragonal phase would lie higher."]}, "run_times": ["one phase's search with PET-MAD, and its r²SCAN+rVV10 relaxations in our DFT code, 5 runs (95 atoms): 459 to 1,059 s each on 4 vCPUs (AMD EPYC).", "one phase's search with PET-MAD, and its r²SCAN+rVV10 relaxations in our DFT code, 5 runs (95 atoms): 551 to 1,806 s each on 8 vCPUs (AMD EPYC).", "tighter r²SCAN+rVV10 relaxations of the phases in our DFT code, 6 runs (95 atoms): 55 to 76 s each on 8 vCPUs (AMD EPYC 9755, Intel Xeon).", "one phase's r²SCAN+rVV10 relaxations in our DFT code as a clamped film, with starts and steps from PET-MAD, 5 runs (95 atoms): 211 to 391 s each on 8 vCPUs (AMD EPYC 9755, Intel Xeon).", "r²SCAN+rVV10 single points in our DFT code, with a search for lower electronic states and Bader charges (95 atoms): 1,857 s on 8 vCPUs (AMD EPYC 9755).", "the phases, bands and saddle relaxed again in r²SCAN, in our DFT code, with steps from PET-MAD (95 atoms): 4,340 s on 8 vCPUs (AMD EPYC 9755).", "tighter r²SCAN relaxations of the phases in our DFT code (95 atoms): 262 s on 8 vCPUs (AMD EPYC 9755).", "r²SCAN single points in our DFT code, with a search for lower electronic states (95 atoms): 825 s on 8 vCPUs (AMD EPYC 9755).", "the phases, bands and saddle relaxed again in PBEsol, in our DFT code, with steps from PET-MAD (95 atoms): 2,125 s on 8 vCPUs (AMD EPYC 9755).", "tighter PBEsol relaxations of the phases in our DFT code (95 atoms): 253 s on 8 vCPUs (AMD EPYC 9755).", "PBEsol single points in our DFT code, with a search for lower electronic states (95 atoms): 245 s on 8 vCPUs (AMD EPYC 9755).", "the phases, bands and saddle relaxed again in LDA, in our DFT code, with steps from PET-MAD (95 atoms): 2,165 s on 8 vCPUs (AMD EPYC 9755).", "tighter LDA relaxations of the phases in our DFT code (95 atoms): 190 s on 8 vCPUs (AMD EPYC 9755).", "LDA single points in our DFT code, with a search for lower electronic states (95 atoms): 213 s on 8 vCPUs (AMD EPYC 9755).", "HSE06 single points in our DFT code, with a search for lower electronic states (95 atoms): 72 s on one H100."]}